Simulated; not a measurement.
{"formula": "AgCu2GeF8", "space_group": "P-1", "property": "electronic permittivity and Born charges", "method": {"name": "HSE06 perturbation theory, with the ions held, on the structure from r²SCAN, in its magnetic order", "program": "dft", "known_error": "In our tests of HSE06 on 15 magnetic insulators, beside four in which it gave no value or didn't finish, the electronic permittivity was typically 6% from the measured one, and no crystal's mean error was much over 10%, except in two compounds of Eu, whose values were 20 and 51% too high."}, "notes": ["HSE06, or a U, can also open a gap in a crystal that is really a metal, and an insulator's response then doesn't apply to it.", "The indices and the reflectance, at normal incidence, hold well below the gap and above the vibrations, and the polarisability is by Clausius and Mossotti's relation. A single permittivity is a mean over directions, and the single index and the reflectance follow from the mean electronic permittivity. The principal indices are listed lowest first, and the birefringence is their spread.", "Tensors have x along a and y in the plane of a and b, and a Born tensor is that of the atom at its site's listed position, with a row for each direction of the field. An element's sites are numbered in the structure's order.", "The structure's stability wasn't tested in HSE06.", "The remaining notes are on the crystal's structure and ground state.", "Without a U, r²SCAN can turn an insulating oxide or halide with moments into a metal.", "r²SCAN can give a metal moments that are too large, or that the real one lacks, and can choose the wrong order."], "caution": "Some of these results are doubtful; see the notes after them.", "structure": {"cell": {"a": 4.558, "b": 4.957, "c": 7.105, "alpha": 77.58, "beta": 82.79, "gamma": 82.65}, "sites": [["Ag", "1a", 0, 0, 0], ["Cu", "2i", 0.404, 0.4954, 0.2171], ["Ge", "1b", 0, 0, 0.5], ["F", "2i", 0.1948, 0.8149, 0.7016], ["F", "2i", 0.2641, 0.8426, 0.3324], ["F", "2i", 0.2242, 0.2853, 0.4657], ["F", "2i", 0.3571, 0.2991, 1.0018]], "relaxed_in": "r²SCAN", "starting_structure": "a calculated one from the Alexandria database"}, "values": {"electronic_permittivity": 3.79, "refractive_index": 1.95, "principal_refractive_indices": [1.57, 1.615, 2.507], "birefringence": 0.937, "reflectance_below_the_gap": 0.103, "electronic_polarisability_Å3_per_formula_unit": 17.8, "electronic_permittivity_tensor": [[2.68, -0.17, -0.86], [-0.17, 2.79, 0.8], [-0.86, 0.8, 5.88]], "born_charges_e": [{"site": "Ag", "mean": 1.12, "tensor": [[1.53, 0.25, 0.23], [0.23, 1.27, 0.01], [-0.16, 0.46, 0.54]]}, {"site": "Cu", "mean": 1.25, "tensor": [[1.33, 0, 0.05], [0.19, 1.84, -0.29], [0.38, -0.07, 0.57]]}, {"site": "Ge", "mean": 5.03, "tensor": [[4.09, 0.35, -0.77], [-0.5, 3.49, 0.97], [-2.2, -1.16, 7.49]]}, {"site": "F1", "mean": -1.21, "tensor": [[-0.97, 0.13, -0.13], [0.17, -0.74, -0.06], [-0.58, 0.77, -1.94]]}, {"site": "F2", "mean": -1.63, "tensor": [[-1.02, 0.59, 0.47], [0.47, -1.54, -0.69], [0.93, -1.67, -2.33]]}, {"site": "F3", "mean": -1.65, "tensor": [[-1.16, -0.54, 0.64], [-0.17, -0.92, -0.21], [1.09, 0.97, -2.87]]}, {"site": "F4", "mean": 0.17, "tensor": [[-1.0, -0.48, -0.75], [-0.54, -1.03, 0.76], [-0.64, 0.36, 2.54]]}]}, "ground_state": {"method": "r²SCAN", "program": "dft", "energy_above_hull_meV_per_atom": 80, "magnetic_order": "ferromagnetic", "kind_of_order_is_decided_in_this_method": false}, "notes_on_the_results": {"notes": ["The crystal has no gap in r²SCAN, and a separate run found one of 0.51 eV in HSE06.", "Where the gap without exact exchange is narrow or closed, as it is here, HSE06's electronic permittivity can be far off.", "The remaining notes are on the crystal's structure and ground state.", "The magnetic order is undecided, since the lowest states are too close to rank with confidence.", "The ground state's Fermi level lies about 0.2 eV above a gap of about 0.9 eV, with 1 electron between them for every 12 atoms, and about 0.2 eV below a gap of about 0.6 eV, with 1 hole between them for every 12 atoms."]}, "run_times": {"this_property": ["HSE06 single point (12 atoms, 60 k-points, spin-polarised): 78 s on 16 vCPUs (Intel Xeon).", "HSE06 DFPT permittivity and Born charges with their ground state (12 atoms, 60 k-points, further k-points of its own for the field's response, spin-polarised): 10 min on 32 vCPUs (Intel Xeon).", "Together these used 5.9 vCPU-hours."]}}